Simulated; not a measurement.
{"formula": "DyOs2Si2", "space_group": "I4/mmm", "property": "surface energy and work function", "of": {"face": "(0 0 1)", "termination": "half a plane of Dy, with Si at 1.24 Å beneath it as cut"}, "method": {"name": "r²SCAN on a slab", "program": "our DFT code", "known_error": "In our r²SCAN tests, work functions were 0.2 eV too low on average and up to 0.7 (37 faces of 16 crystals), and five elements' mean surface energies within 21% of measurement; compounds' are untested."}, "notes": ["The surface stress is rough: in our test on one face of a metal, it went from 0.8 to 1.9 N/m with the mesh and the thickness.", "The cut leaves half of one plane on each side, and a face that ends in a whole plane can have very different values.", "The cut breaks 23.1 Dy–Os (3.18 Å), 23.1 Dy–Si (3.19 Å) and 5.8 Si–Si (2.48 Å) bonds per nm², for the two new faces together.", "The slab is bare and stoichiometric. A learned potential (PET-OMat) chose its cut and starting positions, from which r²SCAN relaxed it. A reconstruction may have been missed, and no other thickness was tried.", "The values leave out spin–orbit coupling.", "The remaining notes are on the crystal's structure and ground state.", "Dy is calculated as trivalent, with its 4f electrons held in the core, so their moment and levels are left out. Its PAW file is pslibrary's, regenerated with an added f projector that was set by agreement with VASP.", "The ground state's values with spin–orbit coupling are our DFT code's without it, plus the changes that VASP finds in r²SCAN, since our DFT code can't add it with our PAW files that hold 4f electrons in the core."], "values": {"surface_energy_J_per_m2": 1.71, "work_function_eV": 2.54, "tensile_surface_stress_averaged_over_directions_N_per_m": -0.5, "outer_atoms_move_out_from_slab_middle_A": {"Dy": -0.45}}, "structure": {"cell": {"a": 4.157, "c": 9.605}, "sites": [["Dy", "2a", 0, 0, 0], ["Os", "4d", 0, 0.5, 0.25], ["Si", "4e", 0, 0, 0.3711]], "relaxed_in": "r²SCAN", "starting_structure": "a calculated one from the Materials Project", "slab": {"atoms": 30, "thickness_A": 14.4, "surface_cell": {"a": 5.88, "b": 5.88, "gamma": 90.0}}}, "ground_state": {"method": "r²SCAN", "program": "our DFT code", "energy_above_hull_meV_per_atom": 0, "magnetic_order_without_4f_moments": "none"}, "notes_on_the_results": {"notes": ["Another cut of this face gives 1.77 J/m², as the mean of its two sides."]}, "run_times": {"this_property": ["The learned potential PET-OMat, first guess at the structure, which DFT may not use (5 atoms): 14 s on 4 vCPUs (AMD EPYC).", "The learned potential PET-OMat, screening and relaxations of candidate slabs, 3 runs (at most 112 atoms): from 25 s (1 face) to 1.7 min (12 faces) on 16 vCPUs, summing to 2.8 min.", "Our DFT code, r²SCAN relaxation in a fixed cell, 5 runs (cell with vacuum): from 28 s (20 atoms, 81 k-points, 5 steps) to 95 s (30 atoms, 45 k-points, 6 steps) on 16 vCPUs, summing to 5.3 min.", "Our DFT code, r²SCAN single point, 4 runs: from 31 s to 54 s (both of those: 5 atoms, 2,366 k-points) on 4 vCPUs (Intel Xeon), summing to 2.8 min.", "Our DFT code, r²SCAN single point, 6 runs: from 25 s (10 atoms, 1,400 k-points) to 1.9 min (30 atoms, 91 k-points, cell with vacuum) on 16 vCPUs, summing to 6.8 min.", "Together these used 4.2 vCPU-hours.", "These runs were for 5 cuts of its faces together."]}}